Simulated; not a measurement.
{"material": "amorphous C₆₆B₃₄ at 2.006 g/cm³", "nominal_atomic_percent": {"B": 34.0, "C": 66.0}, "how_its_cells_were_made": "Learned potentials (NEPs) cooled 6 melts of about 100 atoms (starting temperature 3800 to 4100 K) at 8.3 to 34 K/ps, at the stated density. Of several coolings of each, the amorphous one of lowest energy was annealed by the learned potential PET-MAD. The amorphous ones were 4 from NEP89. VASP, in r²SCAN+rVV10 without spin, then relaxed each glass's atoms at 0 K. Springs hindered gas molecules from forming while it was hot. The density is an input. So fast a quench leaves far more dangling bonds than a real film has, and the composition may really crystallise or unmix.", "cell": "Number 2 of 4. One cell's values scatter about the glass's.", "atoms_in_the_cell": {"B": 34, "C": 66}, "structure": {"method": "A learned potential's quench, last relaxed in r²SCAN+rVV10 by our DFT code.", "cubic_cell_side_angstrom": 9.866, "positions_angstrom": {"B": [[8.81, 0.64, 3.63], [2.46, 7.93, 1.29], [6.38, 1.58, 8.86], [2.06, 4.93, 8.54], [0.62, 8.4, 5.3], [3.84, 4.13, 0.38], [0.1, 9.11, 2.82], [9.05, 5.57, 1.69], [3.49, 2.69, 5.71], [5.67, 0.14, 1.23], [1.65, 3.88, 4.37], [5.65, 3.54, 6.43], [4.9, 5.02, 8.01], [1.14, 1.64, 4.37], [7.07, 2.32, 2.6], [5.28, 6.15, 6.6], [0.13, 0.67, 5.35], [1.96, 2.44, 7.9], [4.76, 7.47, 0.11], [8.54, 8.28, 7.07], [5.73, 4.37, 1.85], [5.52, 1.13, 7.17], [8.35, 0.26, 7.14], [7.43, 7.27, 0.66], [7.23, 8.91, 9.48], [6.92, 0.21, 5.9], [4.7, 2.51, 3.31], [3.51, 0.61, 9.08], [3.96, 8.92, 3.06], [6.15, 6.49, 8.15], [1.71, 9.68, 1.16], [2.84, 7.17, 5.65], [0.88, 0.6, 7.98], [9.78, 7.85, 8.31]], "C": [[3.16, 0.08, 0.67], [6.54, 1.0, 4.53], [5.62, 2.82, 2.07], [6.12, 4.04, 8.31], [2.43, 2.35, 4.59], [0.08, 9.47, 8.93], [7.85, 4.86, 2.38], [3.63, 5.11, 8.94], [1.29, 5.91, 9.6], [3.12, 2.76, 3.35], [5.21, 3.38, 0.66], [2.06, 8.17, 4.8], [2.32, 1.12, 8.23], [7.28, 0.78, 3.18], [4.71, 4.73, 6.33], [6.95, 6.28, 6.72], [3.64, 6.42, 9.67], [9.21, 2.57, 6.93], [1.76, 6.04, 6.0], [6.82, 9.46, 2.19], [5.46, 1.88, 4.61], [0.55, 5.03, 1.99], [1.58, 8.8, 2.48], [0.39, 6.24, 6.42], [9.83, 6.67, 9.42], [4.41, 7.23, 5.83], [7.1, 3.86, 7.1], [2.39, 6.82, 0.22], [9.48, 3.1, 3.05], [6.03, 3.07, 9.31], [9.7, 1.11, 6.86], [3.92, 8.49, 1.07], [4.93, 2.13, 6.05], [9.2, 9.25, 1.45], [4.98, 0.59, 8.55], [6.07, 0.25, 9.6], [9.65, 9.35, 4.38], [0.87, 3.95, 2.96], [1.33, 3.78, 7.78], [5.29, 8.09, 5.16], [0.33, 9.51, 0.46], [9.31, 5.12, 6.76], [8.53, 9.04, 8.47], [7.86, 5.15, 6.8], [4.24, 9.8, 1.75], [9.77, 1.82, 3.56], [6.32, 8.12, 2.81], [7.85, 2.62, 7.05], [0.1, 7.69, 6.65], [7.17, 1.33, 7.35], [6.22, 7.41, 9.38], [2.57, 4.14, 1.26], [2.53, 8.64, 3.56], [0.08, 3.82, 7.14], [8.15, 3.47, 2.73], [6.7, 7.0, 2.12], [7.85, 9.03, 1.18], [6.57, 5.52, 2.31], [7.29, 7.65, 6.52], [8.82, 6.51, 0.47], [2.26, 3.43, 2.42], [2.25, 4.83, 5.43], [1.45, 5.01, 0.96], [5.21, 8.33, 3.76], [3.48, 4.25, 5.82], [6.48, 8.55, 5.88]]}}, "density": {"method": "It's an input.", "g_per_cm3": 2.01}, "pressure": {"method": "The static pressure at that density, in r²SCAN+rVV10 by our DFT code.", "known_error": "It was within 1.5 GPa of VASP's in 19 films. It depends on the quench, and isn't a prediction of a deposited film's stress.", "gpa": -5.4}, "thermal_conductivity": {"method": "Calculated by the harmonic theory of Allen and Feldman, in r²SCAN+rVV10 without spin, by our plane-wave PAW DFT code. That relaxed the cell's atoms again at its volume, to 0.003 eV/Å, and found its force constants by perturbation theory, at 500 eV and the k-point (¼, ¼, ¼). They were interpolated to 4×4×4 wavevectors. The long-ranged forces of the Born charges are left out in this cell, where the filled and empty levels at that k-point, which may be a defect's, lie within 0.5 eV, and the levels there are smeared by 0.05 eV. A mode's diffusivity sums its couplings to the others by the heat flux, and we gave that sum's delta function a Gaussian's standard deviation of 2.4 meV, which is four spacings of the lower half of the modes. The modes have Bose–Einstein statistics, and the structure is frozen at every temperature. Anharmonicity, the long free paths of sound waves, any electrons' heat and a film's interfaces are left out.", "known_error": "It failed its check, and can read far too low. For 17 films of silicon nitride, silicon and carbon at room temperature, it gave a median 0.7 of the measured value, and 0.4 to 1.0 for eight in ten. It told them apart no better than one constant does. Hydrogenated silicon came out at a third of the measured value, and a bulk diamond-like carbon at under a tenth. Three carbon films read 0.8 to 1.5 at room temperature, and 0.4 to 0.9 at 100 K.", "cautions": ["Some of these results are doubtful; see the notes after them."], "at_300_k_w_per_m_k": 1.55, "along_x_y_and_z_at_300_k_w_per_m_k": [2.05, 1.32, 1.29], "by_temperature_w_per_m_k": {"100 K": 0.404, "150 K": 0.732, "200 K": 1.05, "250 K": 1.33, "300 K": 1.55, "400 K": 1.88, "500 K": 2.09, "600 K": 2.22}, "notes_on_the_results": {"cautions": ["In this cell, halving or doubling the Gaussian changes the value at 100 K by 20%."]}}, "notes_on_the_results": {"remarks": ["2 of the 6 melts ended with crystallites or stacked layers, and are left out."]}, "run_times": ["r²SCAN+rVV10 relaxation, perturbation theory and Allen–Feldman sums in our DFT code (100 atoms): 358 s on 16 vCPUs (AMD EPYC)."]}